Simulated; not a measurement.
{"formula": "SrGaF6", "space_group": "Fm-3m", "property": "magnetic ground state among collinear orders", "method": {"name": "r²SCAN", "program": "dft", "known_error": "On oxides and halides that come out as metals without a U in our tests, it told rightly whether a magnet has a net moment or is an antiferromagnet in 25 of 44, and gave moments to 32 of 38 that have no magnetic order. Its competing phases and elements may have used any of our builds. Put on one zero, their energies agreed within 0.13 meV per atom in nine of ten, but about one magnetic run in fifty ended in another state."}, "notes": ["The moments are spins alone, and a site's is that within a sphere whose radius is about 0.4 of its atom's shortest bond.", "r²SCAN can give a metal moments that are too large, or that the real one lacks, and can choose the wrong order."], "caution": "Some of these results are doubtful; see the notes after them.", "structure": {"cell": {"a": 8.581}, "sites": [["Sr", "4a", 0, 0, 0], ["Ga", "4b", 0.5, 0.5, 0.5], ["F", "24e", 0.281, 0, 0]], "relaxed_in": "r²SCAN", "starting_structure": "a calculated one from the Alexandria database"}, "values": {"magnetic_order": "ferromagnetic", "kind_of_order_is_decided_in_this_method": false, "net_moment_μB_per_formula_unit": 1.0, "magnetisation_T": 0.074, "site_moments_μB": {"F": 0.16}, "spin_polarisation_at_fermi_level_percent": -100, "whole_band_gap_of_the_insulating_spin_eV": 7.99, "list_of_orders": [{"order": "parallel spins", "energy_meV_per_magnetic_atom": 0}, {"order": "spins opposed in half of the F–F pairs at 3.41 Å", "energy_meV_per_magnetic_atom": 2.6}, {"order": "spins opposed in 2/3 of the F–F pairs at 3.41 Å (0.2 μB on only 2/3 of the F)", "energy_meV_per_magnetic_atom": 5.8}, {"order": "no moments", "energy_meV_per_magnetic_atom": 17.3}]}, "ground_state": {"method": "r²SCAN", "program": "dft", "energy_above_hull_meV_per_atom": 187}, "notes_on_the_results": {"notes": ["By their coarse meshes of k-points, the list's energies can be several meV off.", "The polarisation is averaged over about 0.1 eV, and is negative since it favours the minority spin.", "The magnetic order is undecided, since the lowest states are too close to rank with confidence. One of them has opposed spins and no net moment, and the values are for another.", "This is the lowest state found from 11 collinear starts. The list's distances and energies, per F, are from rougher runs with fewer k-points, on the structure relaxed from parallel spins. With the two compared states relaxed and with the full k-points, the best other state lies 2.0 meV per F higher.", "It is a half-metal, with its gap in the majority spin. The crystal's carriers and moments are those of holes in its anions' p bands. A functional without exact exchange spreads such holes too far, and so can a hybrid on the same symmetric structure. A real crystal would probably trap them, on single anions or in bonds between two, and not be a magnetic metal."]}}